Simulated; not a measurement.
{"formula": "HgZrTeO6", "space_group": "P-31c", "property": "relaxed structure and formation energy", "method": {"name": "r²SCAN", "program": "our DFT code", "known_error": "On oxides and halides in our tests, it missed measured formation enthalpies by 0.07 eV per atom and volumes by 1% on average. Its competing phases and elements may have used any of our builds. Put on one zero, their energies agreed within 0.13 meV per atom in nine of ten, but about one magnetic run in fifty ended in another state."}, "notes": ["A learned potential took the relaxation's first steps, and DFT finished it. No distortion of lower symmetry was looked for, except any that an order of spins or orbitals brings, so the crystal may be unstable against one.", "The values with spin–orbit coupling rest on a further run, with no atom moved. All the others leave it out. In our tests on six compounds, our DFT code and VASP differed by 0.01 eV per atom on average in the coupling's effect on the formation energy.", "The hull is built from a list of measured and predicted phases of these elements, in the same method. Most of those were relaxed by a learned potential and then loosely by DFT, which in a few left the potential's cell as it was.", "In our tests the cohesive energies of 22 transition metals missed by 0.4 eV per atom on average, and a compound carries its elements' errors in proportion.", "Our list of phases has no other structure of this formula, so none was compared.", "The gap in r²SCAN is typically 20 to 30% too narrow, by our tests."], "values": {"formation_energy_eV_per_atom": -1.734, "energy_above_hull_meV_per_atom": 67, "cohesive_energy_eV_per_atom": 4.56, "band_gap_eV": 1.86, "gap_is_direct": false, "least_direct_gap_eV": 2.12, "density_g_per_cm3": 7.02, "volume_Å3_per_atom": 13.55, "magnetic_order": "none", "formation_energy_with_spin_orbit_eV_per_atom": -1.72, "band_gap_with_spin_orbit_eV": 1.82, "least_direct_gap_with_spin_orbit_eV": 2.04, "dimensions_of_bonding": 3, "is_polar": false, "nearest_neighbours_Å": {"Te–O": 1.93, "Zr–O": 2.11, "Hg–O": 2.41}, "neighbours": {"Hg": "6 O at 2.41 Å [HgO₆ octahedron]", "Zr": "6 O at 2.11 Å [ZrO₆ octahedron, angles 74 to 97°]", "Te": "6 O at 1.93 Å [TeO₆ octahedron, angles 83 to 93°]", "O": "1 Te at 1.93 Å, 1 Zr at 2.11 Å (Te–O–Zr 102°) and 1 Hg at 2.41 Å"}, "shortest_distances_of_other_pairs_Å": {"Hg–Zr": 3.94}, "lowest_mixture_of_other_formulas": [{"formula": "ZrTeO5", "space_group": "C2/c", "share_of_atoms": 0.518, "formation_energy_eV_per_atom": -2.167, "structure_is_by_analogy": true}, {"formula": "Hg3TeO6", "space_group": "Ia-3", "share_of_atoms": 0.37, "formation_energy_eV_per_atom": -0.708, "structure_is_from": "the Materials Project"}, {"formula": "ZrO2", "space_group": "P2_1/c", "share_of_atoms": 0.111, "formation_energy_eV_per_atom": -3.742, "structure_is_from": "the Materials Project"}], "energy_above_that_mixture_meV_per_atom": 67}, "structure": {"cell": {"a": 5.421, "c": 9.58}, "sites": [["Hg", "2b", 0, 0, 0], ["Zr", "2c", "1/3", "2/3", 0.25], ["Te", "2d", "2/3", "1/3", 0.25], ["O", "12i", 0.0241, 0.3825, 0.639]], "relaxed_in": "r²SCAN", "before_relaxation": {"source": "a calculated one from the Alexandria database", "space_group": "P-31c", "cell": {"a": 5.493, "c": 9.777}, "sites": [["Hg", "2b", 0, 0, 0], ["Zr", "2c", "1/3", "2/3", 0.25], ["Te", "2d", "2/3", "1/3", 0.25], ["O", "12i", 0.0233, 0.383, 0.6396]]}}, "notes_on_the_results": {"notes": ["Through its 6 O, Hg shares corners with 6 Zr and 6 Te. Through its 6 O, Zr shares edges with 3 Te, and corners with 6 Hg. Through its 6 O, Te shares edges with 3 Zr, and corners with 6 Hg.", "The formation energy is relative to solid Hg, ω-Zr (lower in r²SCAN than its usual form), trigonal Te and O₂ molecules.", "No moments survive from a start with parallel spins.", "The band gap is indirect, from M to Γ. The least direct gap lies at Γ."]}, "run_times": {"relaxation_and_ground_state": ["The learned potential PET-MAD, first guess at the structure, which DFT may not use (18 atoms): 15 s on 4 vCPUs (AMD EPYC).", "Our DFT code, r²SCAN single point, 3 runs (18 atoms): from 11 s (32 k-points) to 21 s (196 k-points) on 4 vCPUs (Intel Xeon), summing to 49 s.", "Our DFT code, r²SCAN relaxation (18 atoms, 48 k-points, 6 steps): 19 s on 4 vCPUs (Intel Xeon).", "Our DFT code, r²SCAN single point with band energies (18 atoms, 48 k-points, bands at 52 k-points): 8 s on 16 vCPUs (Intel Xeon).", "Our DFT code, r²SCAN single point with band energies (18 atoms, 48 k-points, bands at 9 k-points): 12 s on 4 vCPUs (Intel Xeon).", "Our DFT code, r²SCAN+SOC single point with band energies (18 atoms, 32 k-points, bands at 10 k-points): 12 s on 16 vCPUs (Intel Xeon).", "Together these used 12 vCPU-minutes."]}}